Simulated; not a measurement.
{"formula": "Ba2ZnWO6", "space_group": "Fm-3m", "property": "refractive index and optical absorption", "method": {"name": "r²SCAN by independent particles, moved to HSE06's gap, without excitons, local fields, phonons or spin–orbit coupling", "program": "dft", "known_error": "In our tests on 54 crystals with direct gaps over 1.2 eV, it missed the refractive index measured below the gap by 3% on average, while Abbe numbers were about a quarter too high, and absorption near the edge was often only half the measured."}, "notes": ["If p, d or f levels of W form a band edge, spin–orbit coupling mixes them, which can brighten a weak or forbidden transition, though not one that parity forbids.", "The onsets share the error of HSE06's gap. In our tests on 35 oxides of early transition metals to which it gave over 4 eV, HSE06's gap was always wider than the measured one, mostly an edge of absorption, by 1.0 eV on average.", "The remaining notes are on the crystal's structure and ground state.", "In a wide-gap oxide of Ti, V, Nb, Ta, Mo or W, the gap in r²SCAN is typically 0 to 15% below the measured edge of absorption, by our tests."], "structure": {"cell": {"a": 8.126}, "sites": [["Ba", "8c", 0.25, 0.25, 0.25], ["Zn", "4a", 0, 0, 0], ["W", "4b", 0.5, 0.5, 0.5], ["O", "24e", 0.2627, 0, 0]], "relaxed_in": "r²SCAN", "starting_structure": "a calculated one from the Materials Project"}, "values": {"refractive_index_at_long_wavelengths": 2.13, "electronic_permittivity": 4.56, "refractive_index_at_589_nm": 2.19, "abbe_number": 28, "onset_of_direct_absorption_at_1_per_μm_eV": 4.76, "onset_above_band_gap_eV": 0.25, "onset_of_direct_absorption_at_10_per_μm_eV": 4.86, "direct_absorption_at_589_nm_per_μm": 0, "efficiency_of_an_ideal_solar_cell_0.5_μm_thick_by_direct_absorption_percent": 0.0}, "ground_state": {"method": "r²SCAN", "program": "dft", "energy_above_hull_meV_per_atom": 0, "magnetic_order": "none"}, "notes_on_the_results": {"notes": ["Every transition is moved up by 1.02 eV, which makes the least direct gap 4.56 eV, as in HSE06. The band gap in HSE06 is 4.51 eV, and without phonons nothing is absorbed between the two.", "The transition across r²SCAN's least direct gap, at X, is forbidden or nearly so: its Kane energy 2|p|²/m is under 0.01 eV. The first transition at that point whose mean Kane energy is 1 eV or more lies 0.80 eV higher.", "Up to 12 eV, the mean ε₂, smoothed, has peaks of 3.7 at 5.1 eV, 8.1 at 6.1 eV, 3.8 at 8.3 eV and 5.1 at 10.8 eV."]}, "run_times": {"this_property": ["HSE06 single point with band energies (10 atoms, 4×4×4 k-mesh, bands at 1 k-point): 35 s on 16 vCPUs (AMD EPYC).", "r²SCAN single point with independent-particle optics, 2 runs (10 atoms, 5×5×5 k-mesh): 6 s (1 k-point for the optics, 33 empty bands) and 1.8 min (45 empty bands) on 4 vCPUs (AMD EPYC).", "Together these used 17 vCPU-minutes."]}}